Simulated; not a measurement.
{"formula": "BaUS3", "space_group": "Pnma", "property": "orbital make-up of the electronic states", "method": {"name": "r²SCAN+rVV10, with Löwdin's projections of the states", "program": "our DFT code", "known_error": "In our tests on 61 crystals, our DFT code and VASP agreed within 0.05 eV on a centre and 1 point on a share nine times in ten, but another choice of orbitals often changes a share by 10 to 60% of itself, and typically moves a centre by 0.1 eV, or by 0.3 for an early metal's d and 0.7 for a metal's p."}, "notes": ["Our DFT code projects the states on free atoms' orbitals, made orthogonal by Löwdin's method, and our own script averages over energy, so counts and shares are approximate.", "A shell's centre is the mean energy of the middle 80% of its filled states, over all its element's atoms, and its marks are the means around their 10% and 90% points. Its count includes its share of the bonds, so a formally empty shell has one too.", "Energies are from the valence-band top, and states are counted down to −12 eV, or −17 for Ba 5p, U 6d and S 3p. A shell may have gaps between its marks, so its centre is a mean and needn't be a level. Weight in a distant band can pull a mark far out, and the centre too.", "In reality the 5f states of U are much changed by spin–orbit coupling and by correlation, which are left out, so their figures are only a rough guide.", "The shares of the highest filled and the lowest empty state are means over any states that are degenerate with them. Those within 0.3 eV can differ, since a flatter band nearby can outweigh that state.", "The rest of the states lies in shells that aren't named, such as most elements' outer s, or in no orbital, as between the atoms. Most metals' empty p shells aren't projected on, so their neighbours' counts and shares take in part of that weight.", "The empty d shell of Ba is projected on for the shares, and not for the counts.", "The d shells of Ba and U are wide enough to take in part of the neighbours' states, so their weight in the filled states can be too high.", "These states are calculated without spin–orbit coupling, which would split Ba 5p.", "The remaining notes are on the crystal's structure and ground state.", "A partly filled 5f shell has several states in r²SCAN, and a calculation can end in one that is up to 0.1 eV per atom above the lowest, with another gap and another ranking of the magnetic orders.", "The ground state's moments on uranium are the spins alone, without the orbital moments that spin–orbit coupling brings. The real moments on uranium, and their order, may be quite different, or they may vanish.", "r²SCAN puts the filled 5f levels of uranium too high and the empty ones too low, so the real gap may be much wider than r²SCAN's.", "r²SCAN+rVV10 can choose the wrong magnetic order, or give one to a crystal that really has none."], "structure": {"cell": {"a": 7.532, "b": 10.373, "c": 7.186}, "sites": [["Ba", "4c", 0.0651, 0.25, 0.482], ["U", "4a", 0, 0, 0], ["S", "4c", 0.4758, 0.25, 0.5897], ["S", "8d", 0.2003, 0.5467, 0.6991]], "relaxed_in": "r²SCAN+rVV10", "starting_structure": "a measured one from the Crystallography Open Database"}, "values": {"filled_shells": {"Ba 5p": {"electrons_per_atom": 6.0, "centre_eV": -13.23, "lower_mark_eV": -13.7, "upper_mark_eV": -12.1}, "U 6d": {"electrons_per_atom": 2.4, "centre_eV": null, "lower_mark_eV": null, "upper_mark_eV": -2.7}, "U 5f": {"electrons_per_atom": 2.9, "centre_eV": -1.0, "lower_mark_eV": -2.8, "upper_mark_eV": -0.2}, "S 3p": {"electrons_per_atom": 4.7, "centre_eV": -2.89, "lower_mark_eV": -4.1, "upper_mark_eV": -1.9}}, "shares_within_0.3_eV_of_the_valence_band_top_percent": {"U 5f": 88, "S 3p": 8, "U 6d": 1, "Ba 5d": 1, "the rest": 1}, "shares_within_0.3_eV_of_the_conduction_band_bottom_percent": {"U 5f": 87, "S 3p": 4, "Ba 5d": 4, "U 6d": 3, "the rest": 3}, "shares_of_the_highest_filled_state_percent": {"U 5f": 83, "S 3p": 14, "the rest": 3}, "shares_of_the_lowest_empty_state_percent": {"U 5f": 91, "Ba 5d": 5, "S 3p": 2, "the rest": 2}, "other_spins_edge_below_the_valence_band_top_eV": 1.59, "other_spins_edge_above_the_conduction_band_bottom_eV": 1.05, "top_and_bottom_have_opposite_spins": false}, "ground_state": {"method": "r²SCAN+rVV10", "program": "our DFT code", "energy_above_hull_meV_per_atom": null, "magnetic_order": "ferromagnetic", "kind_of_order_is_decided_in_this_method": null}, "notes_on_the_results": {"notes": ["Part of U 6d lies far down, among the s bands, which pull its lower mark down to −12.8 eV, and can pull its centre too, which comes out at −5.16 eV, so neither is given as a value.", "The highest energy at which Ba 5p holds most of the states is −13.03 eV, with no empty range between that and the next filled states.", "The remaining notes are on the crystal's structure and ground state.", "The f electrons can settle in several states here, and a plain start needn't reach the lowest. So after a first relaxation and search of the magnetic orders, our DFT code searched for it, on coarse settings and with no symmetry imposed. The r²SCAN+rVV10 structure and order were then found again, starting from that search's orbitals. A lower state may still exist, as in a larger cell. The crystal isn't compared with competing phases, since their orbitals weren't searched in that way. The ground state wasn't run with spin–orbit coupling."]}, "run_times": {"this_property": ["Our DFT code, r²SCAN+rVV10 single point with density of states, 2 runs (20 atoms, 48 k-points, 384-point k-mesh for the density of states, spin-polarised): 2.5 to 2.9 min each on 16 vCPUs (Intel Xeon).", "Of these, the runs added for the analysis of the shells (methods run: r²SCAN+rVV10) used 41 vCPU-minutes.", "Of these, the runs added for the analysis of the band edges (methods run: r²SCAN+rVV10) used 46 vCPU-minutes.", "A calculation may also rest on runs that weren't added for it."]}}